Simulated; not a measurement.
{"fragment": "CH2CCHC", "formula": "C4H3", "face": "Ru(10-11)", "about": "Part of a network of reactions for the thermal atomic layer deposition of Ru on itself. The slab was cut from the crystal at rev-vdW-DF2's lattice (a = 2.711, c = 4.276 Å), and is 6.5 Å thick, with its lowest 50% of atoms held. In rev-vdW-DF2 its surface energy is 10% above that of the lowest face that was tried, (0001). In rev-vdW-DF2's tests of this slab with Cl, CO and an adatom, a finer k-mesh than the energies' moved an energy of adsorption by up to 0.02 eV (1.0%), a wider cell (where the site was the same) by 0.008 eV (0.4%), and more held layers by 0.09 eV (4.8%), where the percentages are of those energies' mean size.", "method": "Plane-wave PAW DFT. rev-vdW-DF2 made the structures and vibrations, from starts that learned potentials proposed, and r²SCAN+rVV10, optB88-vdW and RPBE are single points on those structures. optB88-vdW is close kin to rev-vdW-DF2, so their agreement shows little, and RPBE has no dispersion, so it binds large fragments too weakly. A star marks what is adsorbed. Each fragment is alone in its cell on a clean face, where a film that grows is crowded and rough. Energies are electronic, with no zero-point energy unless they say so. The slab is Ru56, with its lowest 28 atoms held, in a cell of 0.93 nm² by 22.5 Å, with a dipole correction. Its k-mesh is 2×2 shifted for structures and 3×3 for energies, which are extrapolated from a Gaussian smearing of 0.2 eV. Each energy had a search for lower electronic states. rev-vdW-DF2's also tested for a magnet, and the other methods have spin only where it found one. Free molecules and solids were relaxed in rev-vdW-DF2 too, in cells and meshes of their own, and each method has one cutoff for them and the slab. Atoms count as bonded within 1.22 times the sum of their covalent radii plus 0.1 Å, and hollows of different stacking aren't told apart. Wavenumbers are with the slab held still, so by the reduced mass the stretch of a bond to one of its atoms is too low, by up to about half where that atom is much the lighter.", "search": "The learned potential PET-MAD relaxed 112 starts, which were made by docking it at random sites. It then tried 64 changes to the lowest. Another learned potential relaxed 144 more starts. DFT relaxed 5 of the proposed structures.", "known_errors": ["Against 9 binding energies of H, O and small molecules on Ru, Rh and Ir, derived from measurements, the mean absolute error was 0.33 eV (29% of the mean size) in rev-vdW-DF2, 0.49 (43%) in r²SCAN+rVV10, 0.33 (29%) in optB88-vdW and 0.29 (25%) in RPBE. In rev-vdW-DF2, all of them were too strong. RPBE's error is mostly that of NH₃ and two alkanes, which it binds too weakly or not at all. In rev-vdW-DF2, 7 differences between them of over 0.2 eV (0.61 on average) were 25% off, and 100% had the right sign. So rev-vdW-DF2 missed our pass mark (0.2 eV and 25%, with differences under 50% off and 85% right in sign). Trends between faces are barely tested. No measured case had a halogen, a precursor or a large ligand, or was on Mo or a compound.", "A random 75 early fragments were searched again, about three times as hard and from another seed. In rev-vdW-DF2 that found a state over 0.1 eV lower (3% of a mean formation energy) in 6 of them, by at most 0.8 eV. The larger ones among them had had about 50 to 65 starts on PET-MAD, where later ones have 112."], "first_starts_that_became_something_else_on_PET-MAD": {"CH2CCC* + H*": 1, "CH2CCCH*": 1, "[CH]1[C]2[CH2][C]12*": 1}, "formation_energy_eV": {"reaction": "4 CH4(g) → CH2CCHC* + 6.5 H2(g)", "rev-vdW-DF2": 2.97, "r²SCAN+rVV10": 3.34, "optB88-vdW": 3.14, "RPBE": 4.45, "range": "1.48 eV, 43% of their mean size (0.37 eV without RPBE)", "signs": "agree"}, "in_rev-vdW-DF2": {"bonded": "C to 4 Ru; C to 1 Ru (×2); C to 2 Ru", "bonds_to_the_slab_Å": {"C1–Ru(s)": [2.08, 2.14, 2.15, 2.29], "C2–Ru(s)": [2.21], "C4–Ru(s)": [2.08, 2.23], "C5–Ru(s)": [2.17]}, "own_bonds_Å": {"C1–C2": 1.45, "C2–H3": 1.1, "C2–C4": 1.45, "C4–C5": 1.46, "C5–H6": 1.1, "C5–H7": 1.1}, "bader_charge_e": -0.97, "bader_charges_e": {"C1": -0.57, "C2": -0.08, "H3": 0.05, "C4": -0.27, "C5": -0.16, "H6": 0.04, "H7": 0.02}, "work_function_eV": {"clean": 5.2, "with_it": 4.87}, "d_band_centre_of_the_bonded_atoms_when_clean_eV": -1.38, "largest_move_of_a_slab_atom_Å": 0.12, "wavenumbers_cm-1": "164 212 279 364 396 427 451 514 582 590 836 900 928 1066 1111 1172 1266 1394 2937 2969 3026", "poses_and_their_eV_above_it_on_the_structures_mesh": [["C to 4 Ru; C to 1 Ru (×2); C to 2 Ru", 0.0], ["C to 4 Ru; C to 1 Ru; C to 2 Ru (×2); H to 1 Ru", 0.12], ["C to 4 Ru; C to 1 Ru; C to 2 Ru (×2)", 0.12], ["C to 4 Ru; C to 1 Ru; C to 2 Ru (×2); H to 1 Ru", 0.14], ["C to 3 Ru; C to 1 Ru (×2); C to 2 Ru", 0.27]], "structure_Å": "C1 0.00 0.00 0.89; C2 0.79 0.79 1.81; H3 0.31 1.40 2.59; C4 2.22 0.96 1.58; C5 2.95 2.10 2.12; H6 3.95 1.90 2.52; H7 2.37 2.81 2.74; Ru(s) 1.09 1.44 -0.28; Ru(s) 1.11 -1.33 -0.26; Ru(s) -1.56 1.42 0.01; Ru(s) -1.50 -1.29 0.09; Ru(s) 3.33 0.04 0.08; Ru(s) 3.37 2.80 0.11"}, "run_times": ["a search for a fragment's poses with the learned potential PET-MAD (63 atoms): 262 s on 16 vCPUs (AMD EPYC).", "relaxations with a learned potential, and not DFT (63 atoms): 11 s on one shared H100.", "rev-vdW-DF2 relaxation of a slab, 6 runs (56 to 63 atoms): 27 to 94 s each on 16 vCPUs (AMD EPYC, Intel Xeon).", "rev-vdW-DF2 single point on a slab, with a search for lower electronic states, 3 runs (56 to 63 atoms): 19 to 240 s each on 16 vCPUs (AMD EPYC).", "r²SCAN+rVV10 single point on a slab, with a search for lower electronic states, 2 runs (56 to 63 atoms): 134 to 396 s each on 16 vCPUs (AMD EPYC, Intel Xeon).", "optB88-vdW single point on a slab, with a search for lower electronic states, 2 runs (56 to 63 atoms): 45 to 170 s each on 16 vCPUs (AMD EPYC, Intel Xeon).", "RPBE single point on a slab, with a search for lower electronic states, 2 runs (56 to 63 atoms): 27 to 65 s each on 16 vCPUs (AMD EPYC, Intel Xeon).", "rev-vdW-DF2 force constants of an adsorbate by finite differences in the DFT code, 2 runs (63 atoms): 227 to 545 s each on 16 vCPUs (AMD EPYC, Intel Xeon)."]}